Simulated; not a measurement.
{"formula": "CaPtInSn", "space_group": "C2/m", "property": "optical response and colour of a metal", "method": {"name": "r²SCAN", "program": "dft", "known_error": "In our tests on 21 metals, its reflectance near 633 nm missed the measured one by 4 percentage points in the median, but by 19 to 28 in copper, TiN and AuAl₂, and in an earlier test by 38 in VN."}, "notes": ["The spectrum is that of independent particles, without local fields or spin–orbit coupling. The free electrons' damping isn't calculated, but taken as 0.1 eV. The transitions between bands are smeared by 0.1 eV, and their lifetimes, which would smooth peaks and dips, are left out.", "A reflectance is a flat surface's at normal incidence, and the colour is that of its mirror reflection in daylight. They and ε are means over polarisations. The film is free-standing and has that mean ε, and the sunlight is AM1.5G. The sphere is far smaller than the wavelength, and a value for a range is a mean over photon energy. The dip is the lowest clear local minimum from 390 to 750 nm, and its place is only rough.", "The lowest plasmon is taken as the first energy at which ε₁ rises through zero with an ε₂ under 2, or under 5 if that zero is sharp. The strongest peak of energy loss can lie far higher. Over 8 eV ε₁ often grazes zero, so the plasmon can be many eV wide, and another zero could have counted. Its energy hasn't been tested against measurement."], "values": {"unscreened_plasma_energy_of_free_electrons_eV": 4.37, "least_unscreened_plasma_energy_over_polarisations_eV": 3.88, "polarisation_of_plasmon_and_onset": "in the direction in which the crystal conducts best", "lowest_plasmon_eV": 12.52, "interband_onset_eV": null, "reflectance_percent": {"450 nm": 55, "550 nm": 50, "633 nm": 51, "650 nm": 51}, "permittivity_at_633_nm": {"ε1": 0.48, "ε2": 18}, "dip_in_reflectance": {"wavelength_nm": 530, "reflectance_percent": 50}, "interband_ε2": {"0.5 eV": 32, "0.75 eV": 34, "1 eV": 28, "1.25 eV": 21, "1.5 eV": 21, "2 eV": 18, "3 eV": 13, "5 eV": 6.6}, "colour_CIELAB": {"L*": 77, "a*": 1, "b*": -3, "C*": 4}, "sunlight_absorbed_by_an_opaque_piece_percent": 43, "daylight_through_a_10_nm_film_percent": 26, "width_of_hyperbolic_range_eV": 0.0, "absorption_of_a_small_sphere_in_water_um2_per_um3": {"400 to 700 nm": 16, "700 to 1350 nm": 6.7}, "mean_interband_ε2_from_800_to_2500_nm": 27}, "structure": {"cell": {"a": 10.794, "b": 4.447, "c": 7.55, "beta": 90.84}, "sites": [["Ca", "4i", 0.0704, 0, 0.2493], ["Pt", "4i", 0.2105, 0, 0.7406], ["In", "4i", 0.3568, 0, 0.0466], ["Sn", "4i", 0.3608, 0, 0.4495]], "relaxed_in": "r²SCAN", "starting_structure": "a calculated one from the Open Quantum Materials Database"}, "ground_state": {"method": "r²SCAN", "program": "dft", "energy_above_hull_meV_per_atom": 0, "magnetic_order": "none"}, "notes_on_the_results": {"notes": ["The free electrons' plasma energy is 4.37 eV (4.9 along b, 4.2 nearly perpendicular to the ab plane and 3.9 at 9° from a). The plasmon is given for light polarised in the direction in which the crystal conducts best. That polarisation's ε₁ first rises through zero at 1.68 eV, but with an ε₂ of 12 that is too damped to count as a plasmon. The lowest zero that is sharp, or has little loss, is the plasmon at 12.52 eV.", "For light polarised in the direction in which the crystal conducts best, the ε₂ of the transitions between bands is already over 1 at 0.3 eV, the lowest energy that is looked at, so no onset is given. A clear window, in which it stays under 1 just above the plasmon, is looked for only where the plasmon lies under 5 eV.", "At 633 nm, by axis, ε is −3.3 + 21i at 38° from a, 0.82 + 21i at 39° from c and 3.9 + 12i along b. Depending on the polarisation, the reflectance runs from 41 to 57%, a contrast of 16 points.", "The absorption of a small sphere of it in water has no strong, clear peak between 0.5 and 5 eV, but rises to 77 μm² per μm³ by 5 eV. The sphere's plasmon needs ε₁ near −3.5 and a small ε₂.", "From 0.72 eV to 2.79 eV, ε₁ is negative for one polarisation and positive for another, and that is the widest of several such stretches. But to count as hyperbolic it has to be larger in size than ε₂ in both, and no such range is 0.05 eV wide. Within that stretch it comes nearest at 2.50 eV, where ε is −6.6 + 18i nearly perpendicular to the bc plane and 5.8 + 16i along b."]}, "run_times": {"this_property": ["r²SCAN single point with independent-particle optics (8 atoms, 320 k-points, 80-point k-mesh for the optics, 128 bands, k·p interpolation between the k-points): 3.0 min on 4 vCPUs (Intel Xeon)."]}}